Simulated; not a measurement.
{"formula": "RuAl2", "space_group": "Fddd", "property": "barrier to an atom's migration", "of": {"atom": "Al", "mechanism": "interstitial", "path": "the easiest"}, "method": {"name": "HSE06 in a supercell, on paths from nudged elastic bands in the learned potential PET-MAD", "program": "The DFT code, with UPET 0.3.1 and ASE 3.30 for the paths", "known_error": "In our tests on 21 barriers of charged defects in insulators, nearly all of them vacancies, HSE06 missed the measured one by 0.16 eV on average and was too low in 17, where r²SCAN missed by 0.13 eV; none of those defects was neutral."}, "notes": ["The barrier is the least energy, above the lowest form of one isolated interstitial, at which the hops that were found join into an endless path. The energy to make the interstitial, its binding to other defects, and zero-point motion are left out.", "The supercell has 48 atoms and repeats every 9.3 Å, with the crystal's lattice held. The supercell is neutral, but its interstitial may pass charge to the crystal's bands, and a real one may be charged. The lattice is r²SCAN's, and HSE06's own could give another barrier.", "The potential's own values and the hops' lengths come from structures that the learned potential PET-MAD relaxed and DFT didn't. The potential was trained on r²SCAN.", "HSE06 samples the supercell's whole zone with a mesh of 9 k-points.", "For such a defect a potential can be much farther from DFT than for a simple ion in a salt.", "Fixed settings of the search for hops, unless a run says otherwise: BFGS relaxes the defect's forms to 0.015 eV/Å or for 150 steps, whichever comes first. A band starts with 5 to 9 images between its ends, and has springs of 1 eV/Å² and the improved tangent. FIRE moves it to 0.3 eV/Å or for 25 steps, and then, with its top image climbing and looser limits for the others, to 0.04 eV/Å or for 80 steps. A band that passes a resting place is split there. A top image that hasn't settled is then moved on its own, by BFGS. A hop is given up if its ends relax to other places, if over 0.12 eV/Å is left on its top image, or if an atom jumps over 2.2 Å between images. In a larger cell BFGS relaxes each form and saddle to 0.01 eV/Å or for 110 steps, with a saddle kept from moving along its band. Any band still running 120 minutes into the search is stopped, and so is any relaxation at 180 minutes.", "Fixed settings of DFT's correction of a hop: it takes up to 10 quasi-Newton steps, which start from the potential's force constants and move no atom over 0.2 Å. They end once the next is predicted to change the energy by under 0.02 eV, or 0.06 after the last that is allowed, and that change is added. A saddle whose first forces reach 0.15 eV/Å (rms) is also tested by a step off it, if any step is left. HSE06 takes its own such steps after the semilocal functional's, from that one's geometry and force constants wherever it has settled the cell.", "The remaining notes are on the crystal's structure and ground state.", "In an intermetallic compound, boride, carbide or silicide of a transition metal, the gap in r²SCAN can be too wide as well as too narrow."], "caution": "Some of these results are doubtful; see the notes after them.", "structure": {"origin_choice": 2, "cell": {"a": 4.707, "b": 7.979, "c": 8.783}, "sites": [["Ru", "8a", 0.125, 0.125, 0.125], ["Al", "16f", 0.125, 0.454, 0.125]], "relaxed_in": "r²SCAN", "starting_structure": "a calculated one from the Materials Project"}, "values": {"barrier_eV": 0.68, "hops_calculated_in_DFT": [{"between": "two like interstitial sites", "atoms_move_by_Å": [1.83, 1.82], "saddle_above_the_lowest_form_eV": 0.68}, {"between": "two like interstitial sites", "atoms_move_by_Å": [1.82, 1.66], "saddle_above_the_lowest_form_eV": 0.68}], "neighbours_of_the_atom_that_moves_farthest": {"at_the_limiting_saddle": "4 Al at 2.24 to 2.46 Å and 4 Ru at 2.38 to 2.77 Å", "nearest_other_atom_there": "Ru at 2.97 Å"}, "by_the_learned_potential_alone": {"barrier_without_size_correction_eV": 0.22, "energies_along_the_limiting_hop_without_size_correction_eV": [0.0, 0.09, 0.19, 0.22, 0.2, 0.1, 0.01], "limiting_hop_bows_by_Å": 0.2}}, "ground_state": {"method": "r²SCAN", "program": "dft", "energy_above_hull_meV_per_atom": 0, "magnetic_order": "none"}, "notes_on_the_results": {"notes": ["In the semilocal functional, the barrier in all three directions came out 0.06 eV below that of the easiest path, which can't be so. The two calculations differ in their size corrections or in the hops that they took to DFT, and both are that unsure. HSE06's barrier rests on the same search, and may be as unsure.", "As the potential relaxes it in this supercell, without DFT, the interstitial is at (0.62, 0.12, 0.02), with 4 Al at 2.24 to 2.27 Å and 4 Ru at 2.49 to 2.54 Å.", "The barrier isn't corrected for the strain between the defect and its periodic copies, which is often worth 0.1 eV. The potential's correction, from a cell of 288 atoms (16.6 Å), wasn't applied, since the potential is too far from HSE06 here.", "For comparison, r²SCAN by the DFT code puts the limiting saddle 0.48 eV above the same form of the interstitial, in the same supercell, where HSE06 has 0.68.", "The supercell's net moment is 1.0 μB with the interstitial at rest, and 3.0 at the saddle. Each was started from one pattern of spins, and other states of the spins or orbitals, which weren't searched, could shift the barrier.", "On the interstitial as r²SCAN had relaxed it, HSE06 found forces of 0.12 eV/Å (rms), and took 1 step, which moved atoms by up to 0.09 Å. On the saddle as r²SCAN had relaxed it, HSE06 found forces of 0.10 eV/Å (rms), and took 1 step, which moved atoms by up to 0.02 Å.", "HSE06's barrier was sought only for the easiest path. In the semilocal functional, the easiest path takes 0.48 eV, and joining hops into one network in all three directions takes 0.42 eV with a size correction, by a calculation that rests partly on structures which only the potential relaxed.", "In the supercell the potential has 0.22 eV for the saddle that limits its own easiest path, and on the same structures, with no atom moved, a second potential, PET-OMat, has 0.27 eV.", "The search follows a limited number of forms and hops, and can miss a lower path. Of 6 candidate hops, 5 were followed to a saddle, and 3 of those proved to be several hops in a row."]}, "run_times": {"this_property": ["HSE06 single point (6 atoms, 5×5×5 k-mesh): 5 s on 16 vCPUs (AMD EPYC).", "r²SCAN single point (6 atoms, 5×5×5 k-mesh): 7 s on 4 vCPUs (AMD EPYC).", "r²SCAN single point, 8 runs (49 atoms, 9 k-points, spin-polarised): 11 to 57 s each on 16 vCPUs, summing to 2.8 min.", "The learned potential PET-MAD, relaxations and nudged elastic bands for an interstitial's hops (49 atoms, at least 5 paths, minima and saddles relaxed again with 289 atoms): 16 min on 16 vCPUs (AMD EPYC).", "The learned potential PET-MAD, finite-difference Hessian to precondition DFT's steps, 3 runs (49 atoms): 31 to 36 s each on 4 vCPUs (AMD EPYC), summing to 1.7 min.", "HSE06 single point, 6 runs (49 atoms, 9 k-points, spin-polarised): 17 to 74 min each on 16 vCPUs, summing to 3.4 h.", "Together these used 59 vCPU-hours."]}}